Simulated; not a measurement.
{"formula": "LiZnPO4·H2O", "space_group": "Pna2_1", "property": "lattice thermal conductivity", "of": {"temperature_K": 300}, "method": {"name": "the phonons' Boltzmann equation with three-phonon, four-phonon and isotope scattering, and wave-like tunnelling between branches, on forces from r²SCAN", "program": "The DFT code, phono3py 4.13 and FourPhonon 1.3, with our own scripts for the force constants", "known_error": "In our tests near 300 K, some in PBEsol, crystals that were too anharmonic for this method or had imaginary modes came out at 0.3 to 4 times the measured value."}, "notes": ["The crystal is taken as perfectly ordered, and any mixing of its elements on one kind of site, as in a solid solution, would usually lower the conductivity, and greatly if their masses differ widely.", "An element's sites are numbered in the order in which the structure lists them.", "Wavevectors q are in the reciprocal axes of the conventional cell.", "The remaining notes are on the crystal's structure and ground state.", "The gap in r²SCAN is typically 20 to 30% too narrow, by our tests."], "caution": "Some of these results are doubtful; see the notes after them.", "structure": {"cell": {"a": 10.789, "b": 7.946, "c": 4.978}, "sites": [["Li", "4a", 0.1906, 0.1881, 0], ["Zn", "4a", 0.1237, 0.3786, 0.4998], ["H", "4a", -0.0168, 1.0039, 0.6118], ["H", "4a", 0.025, 0.8228, 0.5804], ["P", "4a", 0.1636, 0.5942, 0.9964], ["O", "4a", 0.0221, 0.0904, 0.9874], ["O", "4a", 0.0436, 0.6866, 0.9199], ["O", "4a", 0.1613, 0.4142, 0.8773], ["O", "4a", 0.1788, 0.5794, 0.3039], ["O", "4a", 0.2263, 0.1917, 0.3777]], "relaxed_in": "r²SCAN", "starting_structure": "a calculated one from the Materials Project"}, "values": {"conductivity_W_per_m_K": null}, "ground_state": {"method": "r²SCAN", "program": "dft", "energy_above_hull_meV_per_atom": 11, "magnetic_order": "none"}, "notes_on_the_results": {"notes": ["The conductivity isn't settled, since the calculation gives its phonons a mean width of 83.7% of their frequencies, counting none as over 100%, which is too wide for the method, whose limit is 8%. That width may be the method's error, since the crystal has stiff bonds, with phonons up to 3658 cm⁻¹, and where such bonds swing, as in a molecular ion, this method can overstate four-phonon scattering. Without four-phonon scattering, whose calculated rates are unsure once they are so high, the mean width would be 7.8%. The fitted force constants give no imaginary phonon.", "The solution itself came to 1.65 W/(m K), as a mean over directions. That and the figures below may be far off, and count as no values. In our tests, crystals that were too anharmonic mostly came out at 0.4 to 0.9 times their measured conductivities, but CuI at 4 times. The force constants were fitted to the forces in 70 randomly displaced supercells, with Born charges found by perturbation theory with r²SCAN.", "By direction, the solution came to 1.07 W/(m K) along a, 2.48 along b and 1.41 along c.", "The heat capacity is 2.39 MJ/(m³ K). In displacements as large as classical thermal motion's, the cubic forces are 16% of the harmonic ones. The strongest bonds set that figure, which says little of a loosely held atom. Over all the modes, most of which carry little heat, the phonons' widths are on average 83.7% of their frequencies, and would be 7.8% without four-phonon scattering. Four-phonon collisions make 88% of the scattering of those that carry the heat.", "Half of the heat is carried by phonons below 70 cm⁻¹, and nine tenths below 1026, in a spectrum that reaches 3658 and whose widest gap runs from 1659 to 3581. Half is carried by free paths of over 0.15 nm, in modes that hold 1.4% of the heat capacity. Half is carried by phonons that are faster than 1.8 km/s, and half by those that live longer than 0.08 ps. These medians follow whichever modes still carry the heat, so more scattering can raise them. Those figures are of the mean over directions. In the worst one, half of the heat is carried by modes that hold 0.05% of the heat capacity, and the carriers' velocities have a median component that way of 2.3 km/s, and their lifetimes a median of 0.20 ps. In the best, those are 0.40%, 1.6 km/s and 0.08 ps.", "By frequency, in steps of 200 cm⁻¹ from zero, the shares of the heat are 72, 5, 5, 2, 0 and 16%. By branch, counted from the lowest at each wavevector, the first 6 carry 10, 14, 7, 5, 16 and 1%, and the other 114 together 46%.", "These are the 8 modes with the largest shares of the heat on this mesh of 105 wavevectors, each with its number of equivalent wavevectors, its frequency, speed and lifetime, and their joint share: branch 5 at q = (1/3, 0, 0), ×2, 56 cm⁻¹, 3.5 km/s, 0.36 ps, 12.8%; branch 3 at q = (0, 1/5, 0), ×2, 36 cm⁻¹, 3.6 km/s, 0.19 ps, 5.2%; branch 2 at q = (0, 1/5, 0), ×2, 26 cm⁻¹, 2.7 km/s, 0.21 ps, 3.2%; branch 2 at q = (0, 0, 1/7), ×2, 30 cm⁻¹, 3.0 km/s, 0.14 ps, 3.0%; branch 1 at q = (1/3, 0, 0), ×2, 26 cm⁻¹, 2.3 km/s, 0.20 ps, 3.0%; branch 2 at q = (0, 1/5, 1/7), ×4, 33 cm⁻¹, 2.6 km/s, 0.08 ps, 2.1%; branch 4 at q = (0, 0, 1/7), ×2, 58 cm⁻¹, 3.3 km/s, 0.06 ps, 1.7%; branch 4 at q = (0, 1/5, 1/7), ×4, 64 cm⁻¹, 2.6 km/s, 0.08 ps, 1.5%. The modes nearest Γ also stand for the longer waves that the mesh misses, so their shares, and those of the lowest frequencies, depend on the mesh. The four-phonon rates are sampled at random, so the lifetime and share of a mode that is scattered mostly that way can be far off.", "It would be 30% higher without four-phonon scattering, the same with one isotope of each element, and the same by relaxation times, which treat every collision as resisting the flow. Tunnelling between modes gives 99% of it, or 1.6 W/(m K), which is left out of the shares of the heat above. In grains of 100 nm, whose walls scatter every phonon, it is 1.65 W/(m K), or 100% as much. That includes 1.6 W/(m K) of tunnelling, which was calculated again with the walls' scattering added to the modes' widths. Of the heat in those grains, tunnelling aside, half is carried below 71 cm⁻¹ and nine tenths below 1026, and the lowest three branches carry 31%. With tunnelling, the conductivity within such a grain is 1.07 W/(m K) along a, 2.48 along b and 1.41 along c. Tunnelling isn't calculated again for the mean values without four-phonon scattering and with one isotope of each element, but is held at 1.6 W/(m K).", "By the fitted force constants, the lowest optical mode at Γ is 44 cm⁻¹, with 45% of its kinetic energy on O (20% on O5), 33% on Zn and 16% on P; and the lowest mode of the waves that double the cell, at q = (1/2, 0, 0), is 36 cm⁻¹, with 43% of its kinetic energy on O (11% on O5), 35% on Zn and 16% on P. Under 40 cm⁻¹ the fit can be off by tens of cm⁻¹, and can hide a weak instability. A mode can be low because its atoms are heavy, so these shares needn't show which atom is held most loosely.", "At 300 K its phonons are strongly damped. Heat then also shifts their frequencies, which is left out, and can change the value by a third or more. The widths and the four-phonon share may be too high, and the conductivity too low, since the crystal has stiff bonds, with phonons up to 3658 cm⁻¹, and where such bonds swing, as in a molecular ion, this method can overstate four-phonon scattering. Hydrogen's zero-point motion is large, and its effect on the force constants is left out. In our test, r²SCAN gave LiH 1.5 times its measured conductivity, and NaH 3 times a pressed pellet's.", "A separate calculation of its harmonic spectrum, by frozen waves, found no imaginary mode at its own wavevectors.", "The remaining notes are on the crystal's structure and ground state.", "Another structure of this formula, a measured one (COD 7028168) in space group Pca2_1, lies 5 meV per atom below the crystal."]}, "run_times": {"this_property": ["Drawing of randomly displaced supercells: 6 s on 4 vCPUs (AMD EPYC).", "r²SCAN single point, 74 runs: from 9 s (120 atoms, 2 k-points) to 40 s (200 atoms, 4 k-points) on 16 vCPUs (AMD EPYC), summing to 20 min.", "r²SCAN DFPT permittivity and Born charges with their ground state (40 atoms, 45 k-points, further k-points of its own for the field's response): 29 s on 16 vCPUs (AMD EPYC).", "phono3py and FourPhonon, phonon Boltzmann transport with three-phonon scattering and randomly sampled four-phonon processes, after a fit of force constants to given forces (40 atoms, 105 three-phonon q-points): 15 min on 16 vCPUs (AMD EPYC).", "Together these used 9.5 vCPU-hours."]}}